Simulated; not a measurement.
{"formula": "K3Ac3ZrS8", "space_group": "R-3m", "property": "orbital make-up of the electronic states", "method": {"name": "r²SCAN+rVV10, with Löwdin's projections of the states", "program": "our DFT code", "known_error": "In our tests on 61 crystals, our DFT code and VASP agreed within 0.05 eV on a centre and 1 point on a share nine times in ten, but another choice of orbitals often changes a share by 10 to 60% of itself, and typically moves a centre by 0.1 eV, or by 0.3 for an early metal's d and 0.7 for a metal's p."}, "notes": ["Our DFT code projects the states on free atoms' orbitals, made orthogonal by Löwdin's method, and our own script averages over energy, so counts and shares are approximate.", "A shell's centre is the mean energy of the middle 80% of its filled states, over all its element's atoms, and its marks are the means around their 10% and 90% points. Its count includes its share of the bonds, so a formally empty shell has one too.", "Energies are from the valence-band top, and states are counted down to −12 eV, or −17 for K 3p, Ac 6d, Zr 4d and S 3p. A shell may have gaps between its marks, so its centre is a mean and needn't be a level. Weight in a distant band can pull a mark far out, and the centre too.", "The shares of the highest filled and the lowest empty state are means over any states that are degenerate with them. Those within 0.3 eV can differ, since a flatter band nearby can outweigh that state.", "The rest of the states lies in shells that aren't named, such as most elements' outer s, or in no orbital, as between the atoms. Most metals' empty p shells aren't projected on, so their neighbours' counts and shares take in part of that weight.", "The d shell of Ac is wide enough to take in part of the neighbours' states, so its weight in the filled states can be too high.", "The f shell of Ac is empty in the free atom, so its count is mixed in from other states, and its weight in the filled states depends much on the projection.", "The values leave out spin–orbit coupling.", "The remaining notes are on the crystal's structure and ground state.", "The gap in r²SCAN+rVV10 is typically 20 to 30% too narrow, by our tests."], "structure": {"cell": {"a": 8.538, "c": 22.041}, "sites": [["K", "9d", 0.5, 0, 0.5], ["Ac", "9e", 0.5, 0, 0], ["Zr", "3a", 0, 0, 0], ["S", "6c", 0, 0, 0.2595], ["S", "18h", 0.1476, 0.8524, 0.0661]], "relaxed_in": "r²SCAN+rVV10", "starting_structure": "a calculated one from the Alexandria database"}, "values": {"filled_shells": {"K 3p": {"electrons_per_atom": 6.0, "centre_eV": -12.4, "lower_mark_eV": -12.5, "upper_mark_eV": -12.2}, "Ac 6d": {"electrons_per_atom": 1.7, "centre_eV": null, "lower_mark_eV": null, "upper_mark_eV": -0.7}, "Ac 5f": {"electrons_per_atom": 0.5, "centre_eV": -1.88, "lower_mark_eV": -10.2, "upper_mark_eV": -0.2}, "Zr 4d": {"electrons_per_atom": 2.5, "centre_eV": null, "lower_mark_eV": null, "upper_mark_eV": -1.2}, "S 3p": {"electrons_per_atom": 4.8, "centre_eV": -1.13, "lower_mark_eV": -2.2, "upper_mark_eV": -0.2}}, "shares_within_0.3_eV_of_the_valence_band_top_percent": {"S 3p": 90, "Ac 5f": 4, "Ac 6d": 2, "the rest": 3}, "shares_within_0.3_eV_of_the_conduction_band_bottom_percent": {"Zr 4d": 42, "Ac 6d": 35, "S 3p": 13, "Ac 5f": 1, "the rest": 8}, "shares_of_the_highest_filled_state_percent": {"S 3p": 91, "Ac 5f": 6, "the rest": 3}, "shares_of_the_lowest_empty_state_percent": {"Ac 6d": 41, "Zr 4d": 38, "S 3p": 12, "the rest": 9}}, "ground_state": {"method": "r²SCAN+rVV10", "program": "our DFT code", "energy_above_hull_meV_per_atom": 53, "magnetic_order": "none"}, "notes_on_the_results": {"notes": ["Part of Ac 6d lies far down, among the s bands, which pull its lower mark down to −11.2 eV, and can pull its centre too, which comes out at −3.13 eV, so neither is given as a value.", "Part of Zr 4d lies far down, among the s bands, which pull its lower mark down to −8.3 eV, and can pull its centre too, which comes out at −2.21 eV, so neither is given as a value.", "The highest energy at which K 3p holds most of the states is −12.31 eV, and the next band begins 0.80 eV above that."]}, "run_times": {"this_property": ["Our DFT code, r²SCAN+rVV10 single point with density of states (15 atoms, 4×4×4 k-mesh, 8×8×8 k-mesh for the density of states): 22 s on 16 vCPUs (AMD EPYC)."]}}